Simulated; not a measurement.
{"formula": "K2MnSnTe4", "space_group": "I-42m", "property": "band gap", "method": {"name": "HSE06, without phonons or spin–orbit coupling, but for the values that name the coupling", "program": "dft", "known_error": "In our tests on eight chalcogenides of divalent manganese, HSE06 missed the measured gap by 0.3 eV on average, and was about 1 eV too narrow in the one oxide."}, "notes": ["Whether the gap is direct is judged in the zone of the magnetic cell, which is twice as large as the crystal's primitive cell and folds its bands.", "That is with the moments along c, and is only an estimate, since a magnet's band edges may be other states in the two methods.", "The remaining notes are on the crystal's structure and ground state.", "r²SCAN+rVV10 can choose the wrong magnetic order, or give one to a crystal that really has none."], "values": {"band_gap_eV": 1.52, "gap_type": "indirect", "least_direct_gap_eV": 1.8, "band_gap_with_spin_orbit_eV": 1.41}, "structure": {"cell": {"a": 8.593, "c": 7.195}, "sites": [["K", "4c", 0, 0.5, 0], ["Mn", "2a", 0, 0, 0], ["Sn", "2b", 0, 0, 0.5], ["Te", "8i", 0.1743, 0.1743, 0.2512]], "relaxed_in": "r²SCAN+rVV10", "starting_structure": "a calculated one, made by putting other elements into a structure from the Materials Project or the Crystallography Open Database and relaxing it with the learned potential PET-OMat"}, "ground_state": {"method": "r²SCAN+rVV10", "program": "dft", "energy_above_hull_meV_per_atom": 0, "band_gap_eV": 1.04, "band_gap_with_spin_orbit_eV": 0.93, "magnetic_order": "antiferromagnetic"}, "notes_on_the_results": {"notes": ["The gap with spin–orbit coupling is HSE06's, less the 0.11 eV that the coupling takes from the gap in r²SCAN+rVV10 on this structure."]}, "run_times": {"this_property": ["HSE06 single point with band energies (16 atoms, 16 k-points, bands at 4 k-points, spin-polarised): 2.2 min on 16 vCPUs (Intel Xeon).", "PBEsol+U single point (16 atoms, 4 k-points, spin-polarised): 14 s on 4 vCPUs (Intel Xeon).", "HSE06 single point (16 atoms, 16 k-points, spin-polarised): 36 s on 16 vCPUs (Intel Xeon).", "Together these used 46 vCPU-minutes."]}}